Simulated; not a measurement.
{"formula": "C11H16ClN5O2", "space_group": "Cc", "property": "Bader charges", "method": {"name": "r²SCAN+rVV10, with Bader's analysis of the density", "program": "our DFT code", "known_error": "In our tests on over 100 crystals, our DFT code's and VASP's mean charges of an element differed by 0.01 e in the median, and by about 0.3 e at most, in perchlorates, where our DFT code's match a calculation with all the electrons."}, "notes": ["Sites are numbered by element in the order of the structure's list, and are given only where an element's atoms differ by 0.05 e or more.", "A Bader charge is not an oxidation state: in a salt it's usually smaller, and in an alloy it also counts how the atoms share the space.", "Our own script averages the atoms' charges, and gives any maximum of the density on a bond between two like atoms of a non-metal or metalloid to those atoms.", "The remaining notes are on the crystal's structure and ground state.", "In a crystal of molecules, the gap in r²SCAN+rVV10 was typically 35 to 45% narrower than by G₀W₀ in our tests."], "structure": {"cell": {"a": 22.665, "b": 4.399, "c": 12.717, "beta": 108.68}, "sites": [["C", "4a", 0, -0.0121, 0], ["C", "4a", 0.0046, 0.1587, 0.2862], ["C", "4a", 0.0596, 0.2235, 0.3883], ["C", "4a", 0.1119, 0.1063, 0.0446], ["C", "4a", 0.1628, 0.4031, 0.1858], ["C", "4a", 0.2165, 0.1564, 0.0942], ["C", "4a", 0.2712, 0.1233, 0.4888], ["C", "4a", 0.3219, 0.0353, 0.4411], ["C", "4a", 0.331, 0.1391, 0.1594], ["C", "4a", 0.3808, 0.1988, 0.1055], ["C", "4a", 0.4463, 0.4659, 0.3934], ["H", "4a", 0.0004, 0.1702, 0.0579], ["H", "4a", 0.0027, 0.3261, 0.2219], ["H", "4a", 0.0099, 0.0684, 0.7539], ["H", "4a", 0.057, 0.4578, 0.4157], ["H", "4a", 0.1029, 0.1962, 0.3701], ["H", "4a", 0.2262, 0.1215, 0.4244], ["H", "4a", 0.2792, 0.3538, 0.5233], ["H", "4a", 0.3109, 0.1867, 0.8992], ["H", "4a", 0.3245, 0.2038, 0.38], ["H", "4a", 0.3279, 0.3329, 0.2107], ["H", "4a", 0.3437, 0.0636, 0.7122], ["H", "4a", 0.3748, 0.4258, 0.0677], ["H", "4a", 0.4025, 0.5034, 0.4098], ["H", "4a", 0.4263, 0.1894, 0.1692], ["H", "4a", 0.447, 0.2322, 0.3631], ["H", "4a", 0.4946, 0.2692, 0.0378], ["O", "4a", 0.3812, 0.9755, 0.0247], ["O", "4a", 0.4473, 0.3224, 0.8092], ["N", "4a", 0.0586, -0.0144, 0.9763], ["N", "4a", 0.108, 0.2994, 0.1257], ["N", "4a", 0.1647, 0.0324, 0.0259], ["N", "4a", 0.2186, 0.3461, 0.1797], ["N", "4a", 0.2705, 0.0916, 0.0755], ["Cl", "4a", 0.1615, 0.3444, 0.7915]], "relaxed_in": "r²SCAN+rVV10", "starting_structure": "a measured one from the Crystallography Open Database"}, "values": {"mean_charges_e": {"C": 0.74, "H": 0.05, "O": -1.12, "N": -1.28, "Cl": -0.23}, "charges_of_unlike_sites_e": {"C1": 0.36, "C2": 0.51, "C3": 0.35, "C4": 1.64, "C5": 1.4, "C6": 1.65, "C7": 0.35, "C8": 0.51, "C9": 0.35, "C10": 0.51, "C11": 0.5, "H1": 0.08, "H2": 0.04, "H3": 0.01, "H4": 0.04, "H5": 0.09, "H6": 0.09, "H7": 0.04, "H8": 0.02, "H9": 0.04, "H10": 0.07, "H11": 0.05, "H12": 0.04, "H13": 0.04, "H14": 0.04, "H15": 0.04, "H16": 0.04}, "mean_basin_volumes_Å3": {"C": 6.8, "H": 6.2, "O": 13.8, "N": 13.8, "Cl": 29.2}}, "ground_state": {"method": "r²SCAN+rVV10", "program": "our DFT code", "energy_above_hull_meV_per_atom": 246, "magnetic_order": "none"}, "notes_on_the_results": {"notes": ["The remaining notes are on the crystal's structure and ground state.", "Its volume ends 8% smaller than in the measured structure from which it began. The calculation leaves out thermal and zero-point expansion."]}, "run_times": {"this_property": ["Our DFT code, r²SCAN+rVV10 single point with Bader charges (70 atoms, 81 k-points): 35 s on 16 vCPUs (AMD EPYC)."]}}